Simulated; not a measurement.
{"formula": "CsRbTlSb", "space_group": "Imm2", "property": "refractive index and optical absorption", "method": {"name": "r²SCAN+rVV10 by independent particles, moved to HSE06's gap, without excitons, local fields, phonons or spin–orbit coupling", "program": "dft", "known_error": "In our tests on 54 crystals with direct gaps over 1.2 eV, it missed the refractive index measured below the gap by 3% on average, while Abbe numbers were about a quarter too high, and absorption near the edge was often only half the measured."}, "notes": ["Coordinates of k are in the reciprocal axes of the conventional cell.", "The remaining notes are on the crystal's structure and ground state.", "With spin–orbit coupling a gap in r²SCAN+rVV10 is usually too narrow, so it needn't be nearer the real one than the gap without."], "caution": "Some of these results are doubtful; see the notes after them.", "structure": {"cell": {"a": 4.642, "b": 6.195, "c": 11.689}, "sites": [["Cs", "2a", 0, 0, 0], ["Rb", "2b", 0, 0.5, 0.1875], ["Tl", "2b", 0, 0.5, 0.767], ["Sb", "2a", 0, 0, 0.4279]], "relaxed_in": "r²SCAN+rVV10", "starting_structure": "a calculated one from the Alexandria database"}, "values": {"refractive_index_at_long_wavelengths": 3.3, "electronic_permittivity": 10.9, "refractive_index_at_589_nm": 2.74, "refractive_index_at_589_nm_by_polarisation": {"along a": 3.54, "along b": 2.05, "along c": 2.42}, "birefringence_at_long_wavelengths": 1.05, "birefringence_at_589_nm": 1.49, "abbe_number": null, "onset_of_direct_absorption_at_1_per_μm_eV": 0.96, "onset_above_band_gap_eV": 0.65, "onset_of_direct_absorption_at_10_per_μm_eV": 1.26, "direct_absorption_at_589_nm_per_μm": 26, "efficiency_of_an_ideal_solar_cell_0.5_μm_thick_by_direct_absorption_percent": 3.6}, "ground_state": {"method": "r²SCAN+rVV10", "program": "dft", "energy_above_hull_meV_per_atom": 11, "magnetic_order": "none"}, "notes_on_the_results": {"notes": ["Every transition is moved up by 0.20 eV, which makes the least direct gap 0.96 eV, as in HSE06. The band gap in HSE06 is 0.31 eV, and without phonons nothing is absorbed between the two.", "The transition across r²SCAN+rVV10's least direct gap, at a point near k = (0.09, 0.52, 0), is allowed: its Kane energy 2|p|²/m is 1.30 eV, as a mean over polarisations (0.25 along a, 0.02 along b and 3.6 along c).", "The polarisations' onsets lie close together: their spread, from where one reaches 1 per μm to where all do, is 0.07 eV.", "Up to 8 eV, the mean ε₂, smoothed by 0.1 eV, has peaks of 13 at 1.6 eV, 9.7 at 3.7 eV and 2.9 at 6.4 eV.", "Light of 589 nm lies above the direct gap, so the index there is the real part of a complex one, which we haven't tested and which can change fast with the wavelength. The mean index rises by 0.4459 from 656 to 486 nm, for an Abbe number of 3.9, which doesn't count, since the crystal absorbs at or near those wavelengths.", "Sunlight (AM1.5G) offers 68.9 mA/cm² above the band gap of 0.31 eV, of which a film 500 nm thick on a mirror, with no reflection at its front, absorbs 50.5 by direct transitions. With only the radiative loss of a perfect absorber with that gap, a film's efficiency would be 3.6%. With so indirect a gap a real film also absorbs with a phonon's help, as silicon does, and could be far more efficient.", "Spin–orbit coupling, which is left out, narrows the least direct gap by 0.34 eV, and may move the onsets by as much. A solar cell's efficiency could be far from this one.", "The onsets share the error of HSE06's gap. In our tests on 27 semiconductors to which it gave under 1 eV, HSE06 missed the measured gap by 0.2 eV on average.", "The remaining notes are on the crystal's structure and ground state.", "In r²SCAN+rVV10, a gap as narrow as this crystal's is often half the real one, or less.", "Spin–orbit coupling takes the ground state's density of states at the Fermi level from 0.00 to 0.07 per eV per atom."]}, "run_times": {"this_property": ["HSE06 single point with band energies, 3 runs (4 atoms, 135 k-points): from 23 s (bands at 7 k-points) to 30 s (bands at 15 k-points) on 16 vCPUs (Intel Xeon), summing to 78 s.", "r²SCAN+rVV10 single point with independent-particle optics (4 atoms, 192 k-points, 96-point k-mesh for the optics, 52 bands, k·p interpolation between the k-points): 17 s on 4 vCPUs (AMD EPYC).", "r²SCAN+rVV10 single point with independent-particle optics (4 atoms, 192 k-points, 1 k-point for the optics, 8 empty bands): 20 s on 4 vCPUs (AMD EPYC).", "Together these used 23 vCPU-minutes."]}}